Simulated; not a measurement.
{"formula": "Rb3LuSb2O6", "space_group": "P-3m1", "property": "refractive index and optical absorption", "method": {"name": "r²SCAN by independent particles, moved to HSE06's gap, without excitons, local fields, phonons or spin–orbit coupling", "program": "dft", "known_error": "In our tests on 54 crystals with direct gaps over 1.2 eV, it missed the refractive index measured below the gap by 3% on average, while Abbe numbers were about a quarter too high, and absorption near the edge was often only half the measured."}, "notes": ["If p, d or f levels of Sb form a band edge, spin–orbit coupling mixes them, which can shrink the spread between polarisations.", "r²SCAN puts lutetium's filled 4f level too high, so it may form the valence top here or mix into it, where a real crystal's doesn't.", "The onsets share the error of HSE06's gap. In our tests on 31 oxides and halides of Zn, Cd, Ga, In, Ge, Sn or Sb, HSE06's gap was nearly always narrower than the measured one, by 0.55 eV on average.", "The remaining notes are on the crystal's structure and ground state.", "The gap in r²SCAN is typically 20 to 30% too narrow, by our tests."], "caution": "Some of these results are doubtful; see the notes after them.", "values": {"refractive_index_at_long_wavelengths": 1.87, "electronic_permittivity": 3.48, "refractive_index_at_589_nm": 1.92, "refractive_index_at_589_nm_by_polarisation": {"across c": 1.95, "along c": 1.86}, "birefringence_at_long_wavelengths": 0.072, "birefringence_at_589_nm": 0.088, "abbe_number": 22, "onset_of_direct_absorption_at_1_per_μm_eV": 4.11, "onset_above_band_gap_eV": 0.38, "onset_of_direct_absorption_at_10_per_μm_eV": 4.4, "direct_absorption_at_589_nm_per_μm": 0, "efficiency_of_an_ideal_solar_cell_0.5_μm_thick_by_direct_absorption_percent": 0.0}, "structure": {"cell": {"a": 6.077, "c": 7.424}, "sites": [["Rb", "1a", 0, 0, 0], ["Rb", "2d", "1/3", "2/3", 0.3409], ["Lu", "1b", 0, 0, 0.5], ["Sb", "2d", "1/3", "2/3", 0.8], ["O", "6i", 0.1712, 0.8288, 0.6768]], "relaxed_in": "r²SCAN", "starting_structure": "a guess, made by putting other elements into another crystal's structure, and relaxing or resizing it with learned potentials"}, "ground_state": {"method": "r²SCAN", "program": "dft", "energy_above_hull_meV_per_atom": 0, "magnetic_order": "none"}, "notes_on_the_results": {"notes": ["Every transition is moved up by 0.73 eV, which makes the least direct gap 4.11 eV, as in HSE06. The band gap in HSE06 is 3.73 eV, and without phonons nothing is absorbed between the two.", "The transition across r²SCAN's least direct gap, at Γ, is allowed: its Kane energy 2|p|²/m is 2.82 eV, as a mean over polarisations (4.2 across c and 0.00 along c). That is summed over the 2 transitions within about 0.03 eV of the lowest.", "Some polarisation reaches 1 per μm at 4.11 eV, and at 4.32 eV all of them do, a spread of 0.21 eV. By axis, it is first reached at 4.11 eV across c and 4.32 eV along c.", "Up to 11 eV, the mean ε₂, smoothed by 0.1 eV, has 5 peaks, of which the lowest in energy and the most prominent are 3.2 at 4.6 eV, 2.2 at 6.4 eV, 3.4 at 7.3 eV and 3.7 at 7.9 eV.", "Spin–orbit coupling, which is left out, narrows the least direct gap by 0.06 eV, and may move the onsets by as much."]}, "run_times": {"this_property": ["HSE06 single point with band energies (12 atoms, 18 k-points, bands at 2 k-points): 30 s on 16 vCPUs (Intel Xeon).", "r²SCAN single point with independent-particle optics (12 atoms, 100 k-points, 111 bands, k·p interpolation between the k-points): 71 s on 4 vCPUs (Intel Xeon).", "r²SCAN single point with independent-particle optics (12 atoms, 100 k-points, 1 k-point for the optics, 28 empty bands): 21 s on 4 vCPUs (Intel Xeon).", "Together these used 14 vCPU-minutes."]}}